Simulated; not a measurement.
{"material": "Ca5Pd2", "space_group": "C2/c (15)", "method": "Plane-wave PAW DFT in our DFT code, on a perfect, fully ordered crystal, which may really be disordered, or stable only at another pressure or temperature. The main method, r²SCAN, relaxed it at 0 K within its space group, and searched its primitive cell for a lower electronic or magnetic state. Its Fermi surface is in r²SCAN, PBEsol, LAK (the meta-GGA of Lebeda, Aschebrock and Kümmel), HSE06 and r²SCAN with spin–orbit coupling, all from that structure and any moments, with no further search. Spin–orbit coupling is left out unless it's named. The interpolated bands were cut into sheets at a row of energies, for a thermal mean at 295 K, and Chambers's formula was summed over the electrons' semiclassical orbits on them, without magnetic breakdown. Except in any section on phonons, the scattering isn't calculated. Every state is assumed to have either the same mean free path λ or the same relaxation time, whose size then cancels from the weak-field Hall coefficient. In r²SCAN, PBEsol, LAK, HSE06 and r²SCAN with spin–orbit coupling the sheets are the program's coarser ones, since the run with the usual ones failed. The Hall tensors for assumed scattering in r²SCAN, PBEsol, LAK, HSE06 and r²SCAN with spin–orbit coupling, at 295 K, and any bands' parts of them, come instead from further runs, in which our own code summed the weak-field limit of Chambers's formula over the sheets' triangles, with no orbits. Those sheets were cut at the usual accuracy, though in LAK and r²SCAN with spin–orbit coupling without the program's optional refinement.", "definitions": "The Hall tensor R is that of E = (R B) × J, and is negative for electrons. Its mean is a third of its trace. The Hall density is 1/|eR|, from that mean, and counts the carriers only for a single round pocket. ρλ is the resistivity times an equal path, and its mean is that of the mean conductivity. The Hall mobility is the size of the mean R over the mean resistivity, so in an anisotropic metal it mixes directions. It's left out where the anisotropy is extreme, or puts it above the mobility for every choice of axes. The ballistic conductance is per area of the named plane. x lies along a, y in the plane of a and b, and z at right angles to both.", "tests": "Our tests, as shares of a Hall tensor's largest component (or of 0.5e-10 m³/C, if that is more), for assumed scattering: in the main method, finer meshes and sheets moved about 4,000 metals' tensors at 0 K by a median 0.3%, about one in 100 by over 10%, and the worst by 56%. Our own sum over the triangles stands in for the orbits where the usual sheets failed, where ρλ differs over tenfold between directions, or where the tensors at 0 and 295 K lie very far apart. In PBEsol, VASP with BoltzTraP2 repeated 131 cells of up to 8 atoms within a median 2.5% for equal paths and 5% for equal times, though a tenth were over about 20% off, and the worst 73%. The finer settings moved the mean transverse magnetoresistance at 100 T nm by a median 0.3% of itself and up to 20%, where it's over 0.001%. HSE06's k-mesh is twice as coarse as the others', and neither it nor the phonons' meshes were tested.", "lab_check": "Our Hall coefficients missed their lab check, which was fixed beforehand for equal paths. In 15 nonmagnetic compounds at room temperature, two of them silicides and none an aluminide, the main method's differed from the measured ones by a median 59%, with one sign wrong, and 5 of 14 elements' signs were wrong too. For equal times the compounds' differed by 57%, with no sign wrong. With the phonons' own scattering they differed by 39%, with no sign wrong, in the 14 that gave a value. Most of the measurements are of films or were read off figures, and three doubtful ones were left out. Other studies of three of our worst misses, which we looked for only afterwards, differ from those used by up to tenfold and lie nearer to ours, so these figures may overstate our errors up to twofold.", "series": ["The Ca–Pd system: Hall coefficients", "Crystals in C2/c with 2+4+4 Ca and 4 X in the primitive cell: Hall coefficients"], "doubts": ["Some of these results are doubtful; see the notes after them."], "with_the_phonons'_scattering": "Its phonons weren't calculated, so its stability is unchecked too.", "Hall_coefficient_at_295_K_for_assumed_scattering_1e-10_m3_C": {"r²SCAN": {"equal_mean_free_paths": {"xx": -6.16, "xz": -1.48, "yy": -1.75, "zx": -2.67, "zz": -2.14, "mean": -3.35}, "equal_relaxation_times": {"xx": -5.99, "xz": -0.972, "yy": -3.11, "zx": -2.19, "zz": -1.9, "mean": -3.67}}, "PBEsol": {"equal_mean_free_paths": {"xx": -6.22, "xz": 0.04, "yy": -3.18, "zx": -1.12, "zz": 1.35, "mean": -2.68}, "equal_relaxation_times": {"xx": -6.35, "xz": 0.204, "yy": -3.39, "zx": -1.12, "zz": 1.05, "mean": -2.9}}, "LAK": {"equal_mean_free_paths": {"xx": -7.01, "xz": -2.23, "yy": -1.27, "zx": -3.52, "zz": -3.83, "mean": -4.04}, "equal_relaxation_times": {"xx": -6.62, "xz": -1.71, "yy": -3.16, "zx": -2.97, "zz": -3.79, "mean": -4.53}}, "HSE06": {"equal_mean_free_paths": {"xx": -5.56, "xz": -1.73, "yy": -1.52, "zx": -2.57, "zz": -4.19, "mean": -3.76}, "equal_relaxation_times": {"xx": -5.32, "xz": -1.76, "yy": -2.35, "zx": -2.89, "zz": -3.1, "mean": -3.59}}, "r²SCAN with spin–orbit coupling": {"equal_mean_free_paths": {"xx": -6.16, "xz": -1.45, "yy": -1.85, "zx": -2.62, "zz": -2.4, "mean": -3.47}, "equal_relaxation_times": {"xx": -6.09, "xz": -1.07, "yy": -3.09, "zx": -2.36, "zz": -2.19, "mean": -3.79}}}, "its_mean_for_equal_paths": {"sign": "All 5 methods with a value have it negative, though they share that assumption.", "range_across_methods_1e-10_m3_C": 1.36, "as_percent_of_their_mean_size": 39.0}, "from_that_mean": {"r²SCAN": {"sign": "as of electrons", "Hall_density_1e22_per_cm3": 1.86, "Hall_density_per_atom": 0.56, "Hall_mobility_for_each_nm_of_path_cm2_V_s": 1.26}, "PBEsol": {"sign": "as of electrons", "Hall_density_1e22_per_cm3": 2.33, "Hall_density_per_atom": 0.7, "Hall_mobility_for_each_nm_of_path_cm2_V_s": 0.959}, "LAK": {"sign": "as of electrons", "Hall_density_1e22_per_cm3": 1.55, "Hall_density_per_atom": 0.465, "Hall_mobility_for_each_nm_of_path_cm2_V_s": 1.56}, "HSE06": {"sign": "as of electrons", "Hall_density_1e22_per_cm3": 1.66, "Hall_density_per_atom": 0.499, "Hall_mobility_for_each_nm_of_path_cm2_V_s": 1.53}, "r²SCAN with spin–orbit coupling": {"sign": "as of electrons", "Hall_density_1e22_per_cm3": 1.8, "Hall_density_per_atom": 0.541, "Hall_mobility_for_each_nm_of_path_cm2_V_s": 1.29}}, "by_band_in_r²SCAN_for_equal_paths": {"about": "The bands near the Fermi level, upwards in energy, but for those with next to no part. Two that a screw axis sticks together on a face of the zone count as one.", "bands": [{"percent_of_the_conductivity": 2.7, "part_of_the_mean_Hall_coefficient_1e-10_m3_C": 1.94}, {"percent_of_the_conductivity": 48.7, "part_of_the_mean_Hall_coefficient_1e-10_m3_C": 5.72}, {"percent_of_the_conductivity": 40.9, "part_of_the_mean_Hall_coefficient_1e-10_m3_C": -7.77}, {"percent_of_the_conductivity": 7.6, "part_of_the_mean_Hall_coefficient_1e-10_m3_C": -3.19}, {"percent_of_the_conductivity": 0.1, "part_of_the_mean_Hall_coefficient_1e-10_m3_C": -0.064}]}, "magnetoresistance": {"about": "The rise of the resistivity in a field, in % and to no finer than 0.001, for equal paths. It depends only on the field times the path. A mean is over fields and currents along x, y and z. These values have no lab check.", "transverse_mean": {"r²SCAN": {"100 T nm": 4.9, "1000 T nm": 100.0}, "PBEsol": {"100 T nm": 4.6, "1000 T nm": 96.0}, "LAK": {"100 T nm": 5.0, "1000 T nm": 100.0}, "HSE06": {"100 T nm": 5.4, "1000 T nm": 100.0}, "r²SCAN with spin–orbit coupling": {"100 T nm": 4.6, "1000 T nm": 99.0}}, "longitudinal_mean": {"r²SCAN": {"100 T nm": 2.9, "1000 T nm": 50.0}, "PBEsol": {"100 T nm": 2.6, "1000 T nm": 47.0}, "LAK": {"100 T nm": 2.9, "1000 T nm": 49.0}, "HSE06": {"100 T nm": 3.2, "1000 T nm": 53.0}, "r²SCAN with spin–orbit coupling": {"100 T nm": 2.7, "1000 T nm": 49.0}}, "in_r²SCAN_at_100_T_nm": {"field along x": {"current along x": 4.0, "current along y": 5.9, "current along z": 3.7}, "field along y": {"current along x": 5.9, "current along y": 2.4, "current along z": 3.8}, "field along z": {"current along x": 5.3, "current along y": 5.1, "current along z": 2.3}}}, "Fermi_surface": {"r²SCAN": {"rho_lambda_1e-16_ohm_m2": {"xx": 33.5, "xz": -2.95, "yy": 25.8, "zx": -2.95, "zz": 23.0, "mean": 26.6}, "mean_speed_1e5_m_s": 4.14, "ballistic_conductance_1e15_S_m2": {"(001)": 0.312, "(100)": 0.251, "(010)": 0.284, "(110)": 0.281, "(101)": 0.314, "(011)": 0.3, "(111)": 0.304}}, "PBEsol": {"rho_lambda_1e-16_ohm_m2": {"xx": 35.1, "xz": -3.74, "yy": 27.8, "zx": -3.74, "zz": 24.0, "mean": 28.0}, "mean_speed_1e5_m_s": 3.85, "ballistic_conductance_1e15_S_m2": {"(001)": 0.299, "(100)": 0.239, "(010)": 0.267, "(110)": 0.266, "(101)": 0.303, "(011)": 0.285, "(111)": 0.29}}, "LAK": {"rho_lambda_1e-16_ohm_m2": {"xx": 32.4, "xz": -1.72, "yy": 25.4, "zx": -1.72, "zz": 22.2, "mean": 25.9}, "mean_speed_1e5_m_s": 4.32, "ballistic_conductance_1e15_S_m2": {"(001)": 0.32, "(100)": 0.256, "(010)": 0.289, "(110)": 0.286, "(101)": 0.317, "(011)": 0.307, "(111)": 0.31}}, "HSE06": {"rho_lambda_1e-16_ohm_m2": {"xx": 30.4, "xz": -1.5, "yy": 23.9, "zx": -1.5, "zz": 21.2, "mean": 24.5}, "mean_speed_1e5_m_s": 5.23, "ballistic_conductance_1e15_S_m2": {"(001)": 0.338, "(100)": 0.273, "(010)": 0.309, "(110)": 0.305, "(101)": 0.333, "(011)": 0.323, "(111)": 0.326}}, "r²SCAN with spin–orbit coupling": {"rho_lambda_1e-16_ohm_m2": {"xx": 34.2, "xz": -3.02, "yy": 26.1, "zx": -3.02, "zz": 23.2, "mean": 26.9}, "mean_speed_1e5_m_s": 4.11, "ballistic_conductance_1e15_S_m2": {"(001)": 0.309, "(100)": 0.246, "(010)": 0.28, "(110)": 0.278, "(101)": 0.311, "(011)": 0.297, "(111)": 0.301}}}, "at_0_K": {"Hall_coefficient_1e-10_m3_C": {"r²SCAN": {"equal_mean_free_paths": {"xx": -5.59, "xz": -1.58, "yy": -1.68, "zx": -2.51, "zz": -4.05, "mean": -3.77}, "equal_relaxation_times": {"xx": -5.77, "xz": -1.05, "yy": -3.38, "zx": -2.07, "zz": -3.2, "mean": -4.12}}}, "largest_change_of_a_component_with_finer_meshes_and_sheets_in_r²SCAN": {"equal_mean_free_paths": {"1e-10_m3_C": 0.009, "percent_of_the_largest_component": 0.2}, "equal_relaxation_times": {"1e-10_m3_C": 0.013, "percent_of_the_largest_component": 0.2}}}, "copper_calculated_likewise": {"Hall_coefficient_at_295_K_1e-10_m3_C": {"with_the_phonons'_scattering": {"r²SCAN": -0.399, "PBEsol": -0.389, "RPBE": -0.477}, "equal_mean_free_paths": {"r²SCAN": -0.357, "PBEsol": -0.358, "LAK": -0.35, "HSE06": -0.375}, "equal_relaxation_times": {"r²SCAN": -0.452, "PBEsol": -0.453, "LAK": -0.444, "HSE06": -0.472}}, "transverse_magnetoresistance_at_100_T_nm_percent": {"r²SCAN": 0.027, "PBEsol": 0.027, "LAK": 0.027, "HSE06": 0.028}}, "structure_in_r²SCAN": {"conventional_cell": {"lengths_A": [16.5164, 6.702, 7.6683], "angles_deg": [90.0, 97.3, 90.0]}, "primitive_vectors_A": [[8.2582, -3.351, 0.0], [8.2582, 3.351, 0.0], [-0.974, 0.0, 7.6062]], "fractional_sites": [["Ca", 0.9259, 0.0741, 0.25], ["Ca", 0.0741, 0.9259, 0.75], ["Ca", 0.6968, 0.4851, 0.917], ["Ca", 0.5149, 0.3032, 0.583], ["Ca", 0.3032, 0.5149, 0.083], ["Ca", 0.4851, 0.6968, 0.417], ["Ca", 0.1376, 0.2953, 0.3203], ["Ca", 0.7047, 0.8624, 0.1797], ["Ca", 0.8624, 0.7047, 0.6797], ["Ca", 0.2953, 0.1376, 0.8203], ["Pd", 0.9007, 0.3209, 0.5818], ["Pd", 0.6791, 0.0993, 0.9182], ["Pd", 0.0993, 0.6791, 0.4182], ["Pd", 0.3209, 0.9007, 0.0818]]}, "notes_on_the_results": {"doubts": ["In HSE06 the program warned of a possible lower state, with a gap or unpaired spins, though true metals can get that warning too. None was searched for.", "In r²SCAN its bands' parts of the mean Hall coefficient for equal paths nearly cancel, so unequal scattering could change even its sign."]}, "run_times": ["r²SCAN relaxation of the crystal, with a search for lower electronic states, in our DFT code (14 atoms): 1,070 s on 32 vCPUs (AMD EPYC 9755).", "r²SCAN Fermi sheets at 295 K, with their orbits in a magnetic field, in our DFT code, in which at least one calculation stopped for want of memory: 458 s on 16 vCPUs (Intel Xeon).", "r²SCAN Fermi sheets at 295 K, with their orbits in a magnetic field, in our DFT code (14 atoms): 126 s on 16 vCPUs (AMD EPYC).", "r²SCAN Fermi sheets at 0 K, with their orbits in a magnetic field, in our DFT code, 2 runs (14 atoms): 178 to 415 s each on 16 vCPUs (Intel Xeon).", "PBEsol Fermi sheets at 295 K, with their orbits in a magnetic field, in our DFT code, in which at least one calculation stopped for want of memory: 496 s on 16 vCPUs (Intel Xeon).", "PBEsol Fermi sheets at 295 K, with their orbits in a magnetic field, in our DFT code (14 atoms): 273 s on 16 vCPUs (Intel Xeon).", "LAK Fermi sheets at 295 K, with their orbits in a magnetic field, in our DFT code, in which at least one calculation stopped for want of memory: 424 s on 16 vCPUs (Intel Xeon).", "LAK Fermi sheets at 295 K, with their orbits in a magnetic field, in our DFT code (14 atoms): 313 s on 16 vCPUs (Intel Xeon).", "HSE06 Fermi sheets at 295 K, with their orbits in a magnetic field, in our DFT code, in which at least one calculation stopped for want of memory: 1,492 s on 16 vCPUs (Intel Xeon).", "HSE06 Fermi sheets at 295 K, with their orbits in a magnetic field, in our DFT code (14 atoms): 118 s on 16 vCPUs (AMD EPYC).", "r²SCAN with spin–orbit coupling Fermi sheets at 295 K, with their orbits in a magnetic field, in our DFT code, in which at least one calculation stopped for want of memory: 617 s on 16 vCPUs (AMD EPYC).", "r²SCAN with spin–orbit coupling Fermi sheets at 295 K, with their orbits in a magnetic field, in our DFT code (14 atoms): 1,556 s on 16 vCPUs (Intel Xeon).", "r²SCAN Fermi sheets at 295 K, for the sum over their triangles, in our DFT code (14 atoms): 713 s on 16 vCPUs (AMD EPYC).", "PBEsol Fermi sheets at 295 K, for the sum over their triangles, in our DFT code, 2 runs (14 atoms): 157 to 623 s each on 16 vCPUs (AMD EPYC, Intel Xeon).", "LAK Fermi sheets at 295 K, for the sum over their triangles, in our DFT code (14 atoms): 238 s on 16 vCPUs (Intel Xeon).", "HSE06 Fermi sheets at 295 K, for the sum over their triangles, in our DFT code, 2 runs (14 atoms): 489 to 2,566 s each on 16 vCPUs (AMD EPYC, Intel Xeon).", "r²SCAN with spin–orbit coupling Fermi sheets at 295 K, for the sum over their triangles, in our DFT code, in which at least one calculation stopped for want of memory: 590 s on 16 vCPUs (Intel Xeon).", "r²SCAN with spin–orbit coupling Fermi sheets at 295 K, for the sum over their triangles, in our DFT code (14 atoms): 228 s on 32 vCPUs (AMD EPYC)."]}